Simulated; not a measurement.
{"formula": "FeSb2S4", "space_group": "Pnma", "property": "relaxed structure and ground state", "method": {"name": "PBE", "program": "dft", "in_general": "The crystal is relaxed with density functional theory in a plane-wave PAW code, using PBE, a GGA functional, with spin. DFT starts from a learned potential's guess (PET-MAD or PET-OMat) where that lies near the starting structure, and from the starting structure too where the guess goes far. A few collinear magnetic orders are tried wherever a moment survives, and the relaxation keeps the starting symmetry unless such an order lowers it. All this is at 0 K, for perfectly ordered crystals, without zero-point energy, spin–orbit coupling, a Hubbard U or long-range dispersion forces."}, "structure": {"cell": {"a": 11.292, "b": 3.638, "c": 13.839}, "sites": [["Fe", "4c", 0.1697, 0.25, 0.1582], ["Sb", "4c", 0.0305, 0.25, 0.6139], ["Sb", "4c", 0.3504, 0.25, 0.4232], ["S", "4c", 0.0969, 0.25, 0.3068], ["S", "4c", 0.2157, 0.25, 0.7151], ["S", "4c", 0.2679, 0.25, 0.0145], ["S", "4c", 0.438, 0.25, 0.5977]], "relaxed_in": "PBE", "starting_structure": "a measured one from the Crystallography Open Database", "before_relaxation": {"space_group": "Pnma", "cell": {"a": 11.401, "b": 3.758, "c": 14.148}, "sites": [["Fe", "4c", 0.1834, 0.25, 0.1652], ["Sb", "4c", 0.0388, 0.25, 0.6145], ["Sb", "4c", 0.3554, 0.25, 0.4371], ["S", "4c", 0.078, 0.25, 0.3158], ["S", "4c", 0.1955, 0.25, 0.7298], ["S", "4c", 0.2764, 0.25, 0.0055], ["S", "4c", 0.4506, 0.25, 0.5954]]}}, "values": {"volume_Å3_per_atom": 20.3, "density_g_per_cm3": 5.0, "formation_energy_eV_per_atom": -0.223, "band_gap_eV": 0.16, "least_direct_gap_eV": 0.54, "magnetic_order": "none"}, "measured": ["Measured at an unlisted temperature: a = 11.401 Å, b = 3.758 Å and c = 14.148 Å (Lemoine et al., Acta Crystallographica C, 1991; COD 9011372). The relaxed volume is 6.2% smaller. In the measured cell, the relaxed fractional coordinates put the farthest atom 0.31 Å from its measured place. One Fe atom's 6 nearest S in the measured crystal lie at a mean of 2.53 Å, and in the relaxed one the same atoms lie at a mean of 2.32 Å. One Sb atom's 3 nearest S in the measured crystal lie at a mean of 2.48 Å, and in the relaxed one the same atoms lie at a mean of 2.55 Å. Either the calculation or the measurement may be at fault, since published coordinates are often much less sure than the cell."], "notes_on_the_results": {"notes": ["Relaxed FeSb₂S₄: space group Pnma, 28 atoms in the primitive cell, 20.30 Å³ per atom, 5.00 g/cm³", "Neighbours: Fe has 6 S at 2.21 to 2.37 Å [FeS₆ octahedron, angles 79 to 102°]. Sb1 has 5 S (1 at 2.52, 2 at 2.57 and 2 at 3.22 Å) [SbS₃ trigonal pyramid; 1 more S at 3.46 Å]. Sb2 has 6 S (3 at 2.59 to 2.61 and 3 at 3.02 to 3.28 Å) [2 more S at 3.49 Å]. S1 has 1 Fe at 2.21 Å and 3 Sb (2 at 2.57 and 1 at 3.28 Å). S2 has 2 Fe at 2.37 Å and 1 Sb at 2.52 Å. S3 has 1 Fe at 2.28 Å and 4 Sb (2 at 2.59 and 2 at 3.22 Å). S4 has 2 Fe at 2.34 Å (102° apart) and 3 Sb (1 at 2.61 and 2 at 3.02 Å). The shortest Fe–Fe distance is 3.64 Å, Sb–Sb 3.64 Å and Fe–Sb 3.73 Å.", "The strongest bonds, judged by their lengths, form layers, but the longer bonds between those, of which the shortest is Sb–S at 3.02 Å, add up to enough for the network to count as three-dimensional. They wouldn't if all were about 0.1 Å longer, so calling it three-dimensional says little about how firmly the layers hold.", "Formation energy: −0.223 eV per atom, from ferromagnetic bcc Fe (space group Im-3m), rhombohedral Sb (space group R-3m) and orthorhombic S₈ (space group Fddd).", "Magnetism: no moments.", "This is the lowest state found from 17 collinear starts. With each relaxed and with the full k-points, this state lies 131 meV per Fe below parallel spins.", "Band gap (PBE): 0.16 eV, indirect, from Γ to a point near k = (0.41, 0.47, 0.04). The least direct gap is 0.54 eV, at a point near k = (0, 0.24, 0.14). Here k is in the reciprocal axes of the conventional cell."]}, "run_times": {"this_calculation": ["The learned potential PET-OMat, first guess at the structure, which DFT may not use (28 atoms): 8 s on 4 vCPUs (Intel Xeon).", "PBE single point, 2 runs (28 atoms): 16 s (60 k-points, light settings) and 20 s (20 k-points, spin-polarised) on 4 vCPUs (AMD EPYC).", "PBE single point, 20 runs (spin-polarised, light settings): from 11 s (28 atoms, 60 k-points) to 62 s (56 atoms, 28 k-points) on 16 vCPUs, summing to 9.0 min.", "PBE relaxation, 5 runs: from 11 s (28 atoms, 84 k-points, 2 steps) to 80 s (56 atoms, 16 k-points, spin-polarised, 9 steps) on 16 vCPUs (AMD EPYC), summing to 4.2 min.", "PBE single point, 2 runs (28 atoms, 60 k-points, spin-polarised, light settings): 59 s to 3.9 min each on 16 vCPUs.", "PBE single point with band energies, 3 runs (28 atoms, 60 k-points): from 11 s (bands at 39 k-points) to 27 s (bands at 79 k-points) on 16 vCPUs (AMD EPYC), summing to 51 s.", "Together these used 5.1 vCPU-hours."]}}